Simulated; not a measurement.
{"formula": "Rb5Pu2F12", "space_group": "C2/m", "property": "band gap", "method": {"name": "HSE06, without phonons or spin–orbit coupling", "program": "dft", "known_error": "We have no test on such magnets, and in our tests on four magnetic dioxides of actinides HSE06 missed the measured gap by 0.3 eV on average."}, "notes": ["HSE06 with spin–orbit coupling isn't set up here for magnets.", "Spin–orbit coupling, which is left out, splits a partly filled f shell, and may change this gap markedly.", "Coordinates of k are in the reciprocal axes of the conventional cell.", "The remaining notes are on the crystal's structure and ground state.", "A partly filled 5f shell has several states in r²SCAN, and a calculation can end in one that is up to 0.1 eV per atom above the lowest, with another gap and another ranking of the magnetic orders.", "r²SCAN can give a metal moments that are too large, or that the real one lacks, and can choose the wrong order."], "caution": "The crystal's structure or ground state is in some doubt; see the notes after the results.", "structure": {"cell": {"a": 13.956, "b": 8.083, "c": 7.785, "beta": 120.7}, "sites": [["Rb", "2a", 0, 0, 0], ["Rb", "4i", 0.2683, 0, 0.5108], ["Rb", "4i", 0.2979, 0, 0.9807], ["Pu", "4h", 0, 0.2474, 0.5], ["F", "4i", 0.0758, 0, 0.6892], ["F", "4i", 0.4978, 0, 0.337], ["F", "8j", 0.0856, 0.2113, 0.3222], ["F", "8j", 0.1843, 0.2874, 0.7291]], "relaxed_in": "r²SCAN", "starting_structure": "a calculated one from the Alexandria database"}, "values": {"band_gap_eV": 0.27, "gap_type": "direct", "valence_top_at": "zone-boundary point k = (0, 0, 0.5)", "conduction_bottom_at": "zone-boundary point k = (0, 0, 0.5)", "least_direct_gap_eV": 0.27, "band_gap_with_spin_orbit_eV": null}, "ground_state": {"method": "r²SCAN", "program": "dft", "energy_above_hull_meV_per_atom": 15, "band_gap_eV": 0.0, "band_gap_with_spin_orbit_eV": 0.0, "magnetic_order": "ferromagnetic", "kind_of_order_is_decided_in_this_method": false}, "notes_on_the_results": {"notes": ["Both edges belong to the majority spin.", "The valence bands are as high at the zone-boundary point k = (1, 0, −0.5), to within 0.01 eV.", "The remaining notes are on the crystal's structure and ground state.", "The ground state's moments on plutonium are the spins alone, without the orbital moments that spin–orbit coupling brings. The real moments on plutonium, and their order, may be quite different, or they may vanish.", "The magnetic order is undecided, since the lowest states are too close to rank with confidence.", "A distortion to a lower symmetry strains the crystal by up to 0.3% and shifts atoms by up to 0.02 Å, which is averaged out in the structure that is given.", "r²SCAN puts the filled 5f levels of plutonium too high and the empty ones too low, which can close a gap, and then makes its magnetic order unreliable. Such salts are usually insulators, so the real crystal may well have a gap."]}, "run_times": {"this_property": ["HSE06 single point with band energies, 3 runs (19 atoms, 60 k-points, spin-polarised): from 33 min to 33 min (both of those: bands at 8 k-points) on 32 vCPUs (Intel Xeon), summing to 98 min.", "PBEsol+U single point, 2 runs (19 atoms, 8 k-points, spin-polarised): 22 s to 3.0 min each on 4 vCPUs (Intel Xeon).", "PBEsol+U search for the lowest filling of the orbitals (19 atoms, 8 k-points, spin-polarised, light settings): 3.9 min on 4 vCPUs (Intel Xeon).", "Together these used 53 vCPU-hours."]}}